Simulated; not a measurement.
{"formula": "YAuOS", "space_group": "P222_1", "property": "refractive index and optical absorption", "method": {"name": "r²SCAN by independent particles, moved to HSE06's gap, without excitons, local fields, phonons or spin–orbit coupling", "program": "dft", "known_error": "In our tests on 54 crystals with direct gaps over 1.2 eV, it missed the refractive index measured below the gap by 3% on average, while Abbe numbers were about a quarter too high, and absorption near the edge was often only half the measured."}, "notes": ["If p, d or f levels of Au form a band edge, spin–orbit coupling mixes them, which can brighten a weak or forbidden transition, though not one that parity forbids, and can shrink the spread between polarisations.", "The onsets share the error of HSE06's gap. In our tests on 150 semiconductors to which it gave 1 to 4 eV, HSE06 missed the measured gap by 0.3 eV on average, and was up to about 1 eV too narrow in ionic ones.", "Coordinates of k are in the reciprocal axes of the conventional cell.", "The remaining notes are on the crystal's structure and ground state.", "In our tests on compounds of Rh, Ir, Pd, Pt or Au with oxygen or a halogen, the gap in r²SCAN was typically 30 to 50% narrower than HSE06's, which may itself be too wide."], "caution": "Some of these results are doubtful; see the notes after them.", "structure": {"cell": {"a": 5.63, "b": 10.704, "c": 5.626}, "sites": [["Y", "2c", 0, 0.401, 0.25], ["Y", "2d", 0.5, 0.599, 0.25], ["Au", "2a", 0.6845, 0, 0], ["Au", "2c", 0, 0.7796, 0.25], ["O", "2b", 0.2518, 0.5, 0], ["O", "2b", 0.7519, 0.5, 0], ["S", "4e", 0.2941, 0.2134, 0.4627]], "relaxed_in": "r²SCAN", "starting_structure": "a calculated one from the Open Quantum Materials Database"}, "values": {"refractive_index_at_long_wavelengths": 2.32, "electronic_permittivity": 5.37, "refractive_index_at_589_nm": 2.44, "refractive_index_at_589_nm_by_polarisation": {"along a": 2.44, "along b": 2.46, "along c": 2.43}, "birefringence_at_long_wavelengths": 0.051, "birefringence_at_589_nm": 0.027, "abbe_number": 14, "onset_of_direct_absorption_at_1_per_μm_eV": 3.29, "onset_above_band_gap_eV": 0.3, "onset_of_direct_absorption_at_10_per_μm_eV": 3.66, "direct_absorption_at_589_nm_per_μm": 0, "efficiency_of_an_ideal_solar_cell_0.5_μm_thick_by_direct_absorption_percent": 2.1}, "ground_state": {"method": "r²SCAN", "program": "dft", "energy_above_hull_meV_per_atom": 84, "magnetic_order": "none"}, "notes_on_the_results": {"notes": ["Every transition is moved up by 0.57 eV, which makes the least direct gap 2.99 eV, as in HSE06. That is also its band gap.", "The transition across r²SCAN's least direct gap, at the zone-boundary point k = (0, 0.5, 0), is forbidden or nearly so: its Kane energy 2|p|²/m is under 0.01 eV. The first transition at that point whose mean Kane energy is 1 eV or more lies 0.64 eV higher.", "Some polarisation reaches 1 per μm at 3.26 eV, and at 3.77 eV all of them do, a spread of 0.51 eV. By axis, it is first reached at 3.27 eV along a, 3.77 eV along b and 3.26 eV along c.", "Up to 10 eV, the mean ε₂, smoothed by 0.1 eV, has peaks of 4.7 at 3.9 eV, 6.9 at 6.0 eV and 6.0 at 7.3 eV.", "Sunlight (AM1.5G) offers 1.9 mA/cm² above the band gap of 2.99 eV, of which a film 500 nm thick on a mirror, with no reflection at its front, absorbs 0.9. With only the radiative loss of a perfect absorber with that gap, a film's efficiency would be 2.1%.", "Spin–orbit coupling, which is left out, narrows the least direct gap by 0.14 eV, and may move the onsets by as much.", "The remaining notes are on the crystal's structure and ground state.", "The crystal's relaxation began in space group P2_1 with 16 atoms in the primitive cell, and ended within 0.03 Å of the higher symmetry of space group P222_1."]}, "run_times": {"this_property": ["HSE06 single point with band energies (16 atoms, 32 k-points, bands at 3 k-points): 41 s on 16 vCPUs (AMD EPYC).", "r²SCAN single point with independent-particle optics (16 atoms, 48 k-points, 24-point k-mesh for the optics, 169 bands, k·p interpolation between the k-points): 1.7 min on 4 vCPUs (AMD EPYC).", "r²SCAN single point with independent-particle optics (16 atoms, 48 k-points, 1 k-point for the optics, 47 empty bands): 43 s on 4 vCPUs (AMD EPYC).", "Together these used 21 vCPU-minutes."]}}